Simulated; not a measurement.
{"formula": "LaInB12", "space_group": "Fm-3m", "property": "relaxed structure and formation energy", "method": {"name": "r²SCAN", "program": "dft", "known_error": "On alloys and other crystals with few anions or none in our tests, it missed measured formation enthalpies by 0.05 eV per atom and volumes by 1.5% on average. Its competing phases and elements may have used any of our builds. Put on one zero, their energies agreed within 0.13 meV per atom in nine of ten, but about one magnetic run in fifty ended in another state."}, "notes": ["A learned potential took the relaxation's first steps, and DFT finished it. No distortion of lower symmetry was looked for, except any that an order of spins or orbitals brings, so the crystal may be unstable against one.", "The hull is built from a list of measured and predicted phases of these elements, in the same method. Most of those were relaxed by a learned potential and then loosely by DFT, which in a few left the potential's cell as it was.", "The states at the Fermi level are averaged over about 0.1 eV.", "Our list of phases has no other structure of this formula, so none was compared."], "values": {"formation_energy_eV_per_atom": -0.229, "energy_above_hull_meV_per_atom": 85, "cohesive_energy_eV_per_atom": 5.99, "band_gap_eV": 0.0, "states_at_fermi_level_per_eV_per_atom": 0.07, "unenhanced_sommerfeld_coefficient_mJ_per_K2_per_mol_of_atoms": 0.16, "density_g_per_cm3": 4.3, "volume_Å3_per_atom": 10.58, "magnetic_order": "none", "dimensions_of_bonding": 3, "is_polar": false, "nearest_neighbours_Å": {"B–B": 1.71, "In–B": 3.09, "La–B": 3.09}, "neighbours": {"La": "24 B at 3.09 Å", "In": "24 B at 3.09 Å", "B": "5 B (1 at 1.71 and 4 at 1.76 Å), 2 La at 3.09 Å and 2 In at 3.09 Å"}, "lowest_mixture_of_other_formulas": [{"formula": "LaB6", "space_group": "Pm-3m", "share_of_atoms": 0.5, "formation_energy_eV_per_atom": -0.628, "structure_is_from": "the Materials Project"}, {"formula": "B", "share_of_atoms": 0.429}, {"formula": "In", "share_of_atoms": 0.071}], "energy_above_that_mixture_meV_per_atom": 85}, "structure": {"cell": {"a": 8.399}, "sites": [["La", "4a", 0, 0, 0], ["In", "4b", 0.5, 0.5, 0.5], ["B", "48g", 0.1015, 0.25, 0.25]], "relaxed_in": "r²SCAN", "before_relaxation": {"source": "a calculated one from the Alexandria database", "space_group": "Fm-3m", "cell": {"a": 8.409}, "sites": [["La", "4a", 0, 0, 0], ["In", "4b", 0.5, 0.5, 0.5], ["B", "48g", 0.1013, 0.25, 0.25]]}}, "notes_on_the_results": {"notes": ["The formation energy is relative to double hcp La, tetragonal In and α-rhombohedral B.", "No moments survive from a start with parallel spins.", "It has no gap, as the valence and conduction bands overlap, by at least 0.47 eV."]}, "run_times": {"relaxation_and_ground_state": ["The learned potential PET-MAD, first guess at the structure, which DFT may not use (14 atoms): 16 s on 4 vCPUs (AMD EPYC).", "r²SCAN single point, 3 runs (14 atoms): from 7 s (6×6×6 k-mesh, spin-polarised, light settings) to 9 s (4×4×4 k-mesh, spin-polarised) on 4 vCPUs (Intel Xeon), summing to 23 s.", "r²SCAN relaxation, 2 runs (14 atoms): 7 s (7×7×7 k-mesh, 7 steps) and 10 s (9×9×9 k-mesh, 2 steps) on 16 vCPUs (Intel Xeon).", "r²SCAN single point with band energies, 3 runs (14 atoms, 7×7×7 k-mesh): from 9 s (bands at 13 k-points) to 15 s (bands at 68 k-points) on 4 vCPUs (Intel Xeon), summing to 34 s.", "r²SCAN single point with band energies (14 atoms, 7×7×7 k-mesh, bands at 177 k-points): 5 s on 16 vCPUs (Intel Xeon).", "Together these used 11 vCPU-minutes."]}}